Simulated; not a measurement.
{"series": "IrCl(CO)2*, on the clean faces of conductors", "what_changes": "the face", "about": "These values are gathered from the members' own records, and the series may have further members that aren't given here. A pair of members is compared in the methods that have both. The methods disagree on it if two put it in opposite orders, each by more than any stated margin, and it's otherwise too close to tell if one is within that margin. Signs are counted likewise. A percentage is null where the mean size is within the margin. Agreement between methods doesn't show that they're right.", "quantities": [{"quantity": "the energy of Ir(solid) + 2 CH4(g) + 2 H2O(g) + HCl(g) → IrCl(CO)2* + 6.5 H2(g), in eV", "methods_and_checks": ["Plane-wave PAW DFT. rev-vdW-DF2 made the structures and vibrations, from starts that learned potentials proposed, and r²SCAN+rVV10, optB88-vdW and RPBE are single points on those structures. optB88-vdW is close kin to rev-vdW-DF2, so their agreement shows little, and RPBE has no dispersion, so it binds large fragments too weakly. A star marks what is adsorbed. Each fragment is alone in its cell on a clean face, where a film that grows is crowded and rough. Energies are electronic, with no zero-point energy unless they say so. Against 9 binding energies of H, O and small molecules on Ru, Rh and Ir, derived from measurements, the mean absolute error was 0.33 eV (29% of the mean size) in rev-vdW-DF2, 0.49 (43%) in r²SCAN+rVV10, 0.33 (29%) in optB88-vdW and 0.29 (25%) in RPBE. In rev-vdW-DF2, all of them were too strong. RPBE's error is mostly that of NH₃ and two alkanes, which it binds too weakly or not at all. In rev-vdW-DF2, 7 differences between them of over 0.2 eV (0.61 on average) were 25% off, and 100% had the right sign. So rev-vdW-DF2 missed our pass mark (0.2 eV and 25%, with differences under 50% off and 85% right in sign). Trends between faces are barely tested. No measured case had a halogen, a precursor or a large ligand, or was on Mo or a compound. In all 26 whole reactions that were checked against tabulated enthalpies (of metal halides, carbonyls and RuO₄), all four methods put the way from the gaseous precursor to the film too far uphill, by a mean 1.6 to 1.9 eV a molecule (47% to 57% of the mean size). Their spread doesn't show this error, and how it's shared among the steps is unknown."], "members": [{"member": "IrAl(110)", "rev-vdW-DF2": 1.95, "r²SCAN+rVV10": 2.18, "optB88-vdW": 1.74, "RPBE": 2.87}, {"member": "IrSi(011)", "rev-vdW-DF2": 1.61, "r²SCAN+rVV10": 1.7, "optB88-vdW": 1.41, "RPBE": 2.25}], "agreement": {"margin": 0.05, "all methods but RPBE": {"on_each_member's_sign": {"agree": 2, "disagree": 0}, "on_each_pair's_order": {"agree": 1, "disagree": 0}}, "all methods": {"on_each_member's_sign": {"agree": 2, "disagree": 0}, "on_each_pair's_order": {"agree": 1, "disagree": 0}}, "r²SCAN+rVV10 against rev-vdW-DF2": {"on_each_member's_sign": {"agree": 2, "disagree": 0}, "on_each_pair's_order": {"agree": 1, "disagree": 0}, "mean_difference": 0.16, "mean_absolute_difference_as_percent_of_the_mean_size": 9.0, "mean_absolute_difference_in_changes_between_members_as_percent_of_their_mean_size": 41.2}, "optB88-vdW against rev-vdW-DF2": {"on_each_member's_sign": {"agree": 2, "disagree": 0}, "on_each_pair's_order": {"agree": 1, "disagree": 0}, "mean_difference": -0.205, "mean_absolute_difference_as_percent_of_the_mean_size": 11.5, "mean_absolute_difference_in_changes_between_members_as_percent_of_their_mean_size": 2.9}, "RPBE against rev-vdW-DF2": {"on_each_member's_sign": {"agree": 2, "disagree": 0}, "on_each_pair's_order": {"agree": 1, "disagree": 0}, "mean_difference": 0.78, "mean_absolute_difference_as_percent_of_the_mean_size": 43.8, "mean_absolute_difference_in_changes_between_members_as_percent_of_their_mean_size": 82.4}}}]}